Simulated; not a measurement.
{"formula": "TlCrP2O7", "space_group": "P2_1/c", "property": "magnetic ordering temperature, exchange couplings and magnons", "method": {"name": "r²SCAN+U (U = 1 eV on Cr) fit to collinear orders' energies, with a classical Monte Carlo", "program": "The DFT code and UppASD 6.0.2", "known_error": "On oxides and fluorides with a U it was mostly too low, and came within a quarter of the measured ordering temperature for 7 of 9 in our first test but only 1 of 11 in a second, where it gave 0.1 to 2 times the measured one, and it was far too high for a ferromagnetic iodide."}, "notes": ["These values belong to the calculated collinear order, which may well not be the real one, and another order would have others.", "The couplings are from the energies of collinear orders, with the relaxed crystal held. 24 runs were made, in cells of up to 88 atoms. The k-meshes have 12 to 20 points.", "The model leaves out anisotropy, which can hold a collinear order against a small gain.", "The Curie–Weiss temperature is much rougher than an ordering temperature, and can have the wrong sign where couplings compete.", "A coupling's neighbours are the number of such pairs that an atom of its first site has, on average.", "With the same couplings, quantum spins S would have mean-field and Curie–Weiss temperatures (S + 1)/S times as large as these classical ones.", "With a U the couplings and magnons may still be too strong. Classical spins order too low, which can hide that in the temperature.", "The values leave out spin–orbit coupling.", "The remaining notes are on the crystal's structure and ground state.", "In our tests on oxides, the gap in r²SCAN with a U missed measured ones by 0.5 eV on average, and was about as often too wide as too narrow.", "r²SCAN+U can choose the wrong magnetic order, or give one to a crystal that really has none."], "caution": "Some of these results are doubtful; see the notes after them.", "values": {"neel_temperature_K": null, "mean_field_temperature_K": null, "curie_weiss_temperature_K": -4.4, "model_keeps_the_order": false, "magnon_bandwidth_meV": null, "mean_spins_with_what_they_induce_μB": {"Cr": 3.0}, "chief_couplings": [{"pair": "Cr–Cr", "distance_Å": 5.07, "neighbours": 2, "spins": "opposed", "J_meV": -0.52}, {"pair": "Cr–Cr", "distance_Å": 5.13, "neighbours": 1, "spins": "opposed", "J_meV": -0.4}, {"pair": "Cr–Cr", "distance_Å": 5.17, "neighbours": 1, "spins": "opposed", "J_meV": 0.2}, {"pair": "Cr–Cr", "distance_Å": 6.08, "neighbours": 2, "spins": "parallel", "J_meV": 0.52}, {"pair": "Cr–Cr", "distance_Å": 6.31, "neighbours": 1, "spins": "opposed", "J_meV": -0.05}, {"pair": "Cr–Cr", "distance_Å": 6.36, "neighbours": 2, "spins": "parallel", "J_meV": -0.45}, {"pair": "Cr–Cr", "distance_Å": 6.87, "neighbours": 1, "spins": "opposed", "J_meV": -0.04}, {"pair": "Cr–Cr", "distance_Å": 7.48, "neighbours": 2, "spins": "parallel", "J_meV": 0.01}, {"pair": "Cr–Cr", "distance_Å": 8.04, "neighbours": 2, "spins": "opposed", "J_meV": -0.01}, {"pair": "Cr–Cr", "distance_Å": 8.23, "neighbours": 2, "spins": "parallel", "J_meV": 0.02}]}, "structure": {"cell": {"a": 7.481, "b": 9.924, "c": 8.235, "beta": 106.01}, "sites": [["Tl", "4e", 0.181, 0.1857, 0.05], ["Cr", "4e", 0.2377, 0.6006, 0.2613], ["P", "4e", 0.1317, 0.5958, 0.8331], ["P", "4e", 0.4344, 0.633, 0.6891], ["O", "4e", 0.0078, 0.5022, 0.2758], ["O", "4e", 0.0868, 0.7368, 0.7575], ["O", "4e", 0.1446, 0.5895, 0.017], ["O", "4e", 0.3168, 0.6044, 0.5116], ["O", "4e", 0.3314, 0.5546, 0.811], ["O", "4e", 0.371, 0.0745, 0.7672], ["O", "4e", 0.4446, 0.7185, 0.2401]], "relaxed_in": "r²SCAN+U (U = 1 eV on Cr)", "starting_structure": "a measured one from the Crystallography Open Database"}, "ground_state": {"method": "r²SCAN+U", "program": "dft", "energy_above_hull_meV_per_atom": 0, "magnetic_order": "antiferromagnetic"}, "notes_on_the_results": {"notes": ["They are fitted to E = −Σ J e·e over pairs of unit vectors, so a positive J favours parallel spins. There are 14 couplings, out to 9.3 Å, which take in those of longer bonds. Of the couplings, 4 are too small to tell from none, and taken as none. The fit misses the energies by 0.00 meV per spin, where those energies span 3.0 meV per spin. One of the orders lies 0.42 meV per spin below the calculated order.", "All of one atom's couplings add up to: Cr +1.56 meV. In such a sum each counts as positive where it favours this order. In the model, parallel spins lie 1.3 meV per spin above this order, with the structure held.", "Cooled in UppASD, the model ends in another collinear order, 0.42 meV per spin below this order. That gain is 35.3% of the cooled state's energy. In that state the Cr–Cr pairs at 5.13 Å that are opposed in this order have a mean cosine of +1.00, and the Cr–Cr pairs at 6.36 Å that are parallel in this order have a mean cosine of −1.00.", "In a classical Monte Carlo (UppASD) the cooled state orders at 5.5 K, against 9.3 K in mean field. Since that state isn't the collinear order that was calculated, neither of its temperatures is given as a value."]}, "run_times": {"this_property": ["r²SCAN+U single point, 24 runs (spin-polarised): from 16 s (44 atoms, 20 k-points) to 43 s (88 atoms, 12 k-points) on 16 vCPUs, summing to 11 min.", "UppASD, classical Heisenberg Monte Carlo temperature scan with the model's ground state (4 spins and 32 couplings per cell, supercells of some thousands of spins): 24 s on 16 vCPUs (AMD EPYC).", "Together these used 3.2 vCPU-hours."]}}